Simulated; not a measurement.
{"material": "amorphous As₂₆Ge₂₁Te₄₈S₅", "family": "selector and phase-change alloys", "design": {"base": "Te", "second": "As", "second_percent": 26, "third": "Ge", "third_percent": 21, "fourth": "S", "fourth_percent": 5}, "nominal_atomic_percent": {"As": 26.0, "Ge": 21.0, "S": 5.0, "Te": 48.0}, "method": "One cell of this glass, which learned potentials quenched from the melt and DFT then relaxed. One cell's values scatter about the glass's. The melts were cooled under a load, which was chosen to bring six trial glasses near their measured densities. So fast a quench leaves more disorder than a real glass has, and the composition may really crystallise or unmix. VASP then calculated the cells in r²SCAN+rVV10 at one k-point, without spin. A cell counts as relaxed if no force is over 0.15 eV/Å. A learned potential proposes how the ions follow a strain or a field, and directions in which it slides are pinned. That can leave one cell's modulus a fifth too high. The moduli are Voigt's averages, an upper bound. Neighbours are counted within 0.4 Å of the sum of their covalent radii but not across four-membered rings, and their means are over the atoms. The mean bond length averages each kind of bond's median. The formation energy is from the elements' crystals and molecules, whose runs had their own cutoff and k-meshes, with no correction. The electrons' responses are plain r²SCAN's. The spectrum is of independent electrons on a finer mesh, with the empty bands raised by HSE06's shift. Tauc's line is fitted where α is 100,000 to 400,000 per cm. The index is at 1550 nm, from that spectrum alone. The index leaves out the defects' absorption, below the Tauc gap or under 0.25 eV in r²SCAN. A nearly gapless cell's index can be a fifth from the others'.", "check_against_measurements": {"summary": "Against measurements on chalcogenide films and glasses, this method's mean error, and its root-mean-square error in a change, were: density 3% low and 4% (32 cases, and 1 with no value); Young's modulus 14% low and 20% (32 cases); index 7% high and 11% (18 cases); dielectric constant κ 4% high and 24% (8 cases, and 2 with no value); Tauc gap 22% low and 29% (27 cases). Over amorphous materials of all sorts, they were 1% high and 2% for 50 bond lengths, and 1% high and 13% for 53 coordination numbers. Between like materials the Tauc gap did no better than predicting no change. There were too few cases to judge dielectric constant κ. No formation energy or thermal conductivity was compared.", "properties": {"density": {"bar": "met", "least_change_taken_as_resolved": "10%"}, "Young's modulus": {"bar": "missed, with an error in a change of 20%, against a bar of 13% and 44% for predicting no change", "least_change_taken_as_resolved": "22%"}, "refractive index": {"bar": "missed, with an error in a change of 11%, against a bar of 3.5% and 22% for predicting no change", "least_change_taken_as_resolved": "13%"}, "mean bond length": {"bar": "missed, with an error in a change of 2.7% among films, against a bar of 2% and 22% for predicting no change", "least_change_taken_as_resolved": "4%"}, "mean coordination number": {"bar": "missed, with an error in a change of 13% (15% among films), against a bar of 10% and 69% for predicting no change", "least_change_taken_as_resolved": "17%"}}, "failed": {"Tauc gap, between like materials": "an error in a change of 29%, against a bar of 9% and 24% for predicting no change"}}, "atoms_in_the_cell": {"As": 26, "Ge": 21, "S": 5, "Te": 48}, "density_g_per_cm3": 5.021, "youngs_modulus_gpa": 20.249, "mean_coordination": 2.7, "mean_bond_length_angstrom": 2.587, "formation_energy_ev_per_atom": 0.054, "static_dielectric_constant": 16.465, "refractive_index": 3.716, "tauc_gap_ev": 0.906, "bulk_modulus_gpa": 16.444, "shear_modulus_gpa": 7.82, "electronic_dielectric_constant": 11.811, "hse06_gap_between_levels_at_gamma_ev": 0.811, "failures": [], "structure_from_the_learned_potential": {"cubic_cell_side_angstrom": 14.602, "positions_angstrom": {"As": [[6.845, 10.703, 2.337], [11.124, 13.451, 7.126], [9.512, 6.234, 8.819], [4.097, 8.278, 0.946], [13.473, 6.09, 6.537], [14.32, 11.167, 8.463], [14.362, 9.158, 1.343], [4.997, 5.516, 13.49], [10.104, 11.319, 0.45], [11.849, 0.297, 2.122], [11.688, 12.72, 13.754], [4.004, 5.818, 1.171], [14.003, 13.292, 9.668], [13.545, 3.644, 6.828], [13.858, 9.098, 5.39], [13.694, 5.584, 3.275], [12.966, 0.261, 8.072], [1.601, 14.356, 9.524], [6.488, 8.711, 0.846], [7.63, 7.084, 2.396], [8.175, 6.528, 12.114], [9.386, 7.481, 14.156], [8.484, 8.054, 10.18], [3.957, 0.663, 7.251], [5.38, 2.022, 0.558], [12.736, 9.544, 3.158]], "Ge": [[11.912, 11.317, 8.098], [2.484, 8.604, 10.877], [6.638, 3.286, 8.084], [11.701, 7.145, 8.025], [2.466, 12.027, 0.23], [7.518, 0.249, 6.22], [6.077, 7.857, 9.443], [8.34, 4.085, 6.469], [5.708, 12.953, 0.581], [10.876, 5.552, 13.815], [4.206, 8.411, 3.384], [6.198, 11.533, 7.864], [9.673, 1.284, 5.231], [2.85, 5.091, 10.829], [0.471, 2.084, 3.275], [4.884, 5.578, 9.39], [8.058, 0.268, 13.537], [0.737, 7.096, 2.304], [0.054, 6.462, 8.694], [13.222, 4.442, 1.138], [1.486, 3.622, 6.487]], "S": [[13.029, 7.617, 9.787], [1.776, 5.9, 0.704], [2.178, 6.784, 12.122], [4.409, 11.24, 14.148], [6.593, 4.253, 10.119]], "Te": [[0.476, 9.586, 12.26], [13.425, 5.926, 13.613], [10.478, 3.047, 7.444], [7.506, 0.818, 1.55], [1.56, 14.332, 3.642], [12.179, 12.777, 4.793], [11.247, 9.34, 6.482], [5.206, 0.734, 4.975], [6.883, 0.786, 8.751], [3.471, 3.503, 12.745], [12.799, 2.443, 4.592], [2.152, 3.888, 3.88], [5.147, 0.224, 13.159], [2.829, 14.455, 1.075], [1.972, 7.715, 4.564], [14.552, 2.247, 0.745], [9.984, 4.667, 11.565], [6.926, 11.851, 10.352], [1.38, 0.921, 6.532], [1.598, 10.712, 2.326], [9.811, 13.562, 3.229], [8.139, 3.231, 4.076], [10.91, 11.117, 10.454], [10.779, 0.568, 14.292], [8.73, 9.228, 3.466], [11.797, 1.665, 10.059], [13.319, 12.914, 1.215], [11.138, 9.325, 13.606], [9.273, 13.341, 10.013], [2.159, 8.012, 8.349], [1.448, 1.092, 11.768], [4.983, 9.287, 11.357], [0.957, 12.253, 12.675], [11.588, 7.188, 2.959], [4.355, 4.27, 7.172], [7.906, 12.253, 6.086], [8.225, 6.663, 6.573], [2.984, 12.256, 10.294], [7.96, 12.106, 13.631], [4.891, 10.808, 4.076], [0.262, 11.513, 5.897], [0.662, 4.153, 9.803], [13.316, 1.057, 12.339], [3.766, 12.572, 7.465], [5.722, 9.085, 7.155], [10.644, 3.921, 1.227], [5.788, 6.478, 4.169], [6.93, 3.999, 14.41]]}}, "structure_relaxed_by_dft": {"cubic_cell_side_angstrom": 14.778, "positions_angstrom": {"As": [[6.971, 10.746, 2.391], [11.168, 13.497, 7.211], [9.621, 6.252, 8.981], [4.198, 8.408, 0.946], [13.579, 6.229, 6.627], [14.365, 11.165, 8.532], [14.409, 9.36, 1.353], [4.839, 5.616, 13.522], [10.098, 11.389, 0.54], [11.855, 0.341, 2.14], [11.906, 12.688, 14.123], [3.928, 5.936, 1.044], [14.001, 13.246, 9.827], [13.992, 3.788, 6.835], [13.979, 9.239, 5.429], [13.886, 5.697, 3.313], [13.081, 0.07, 8.155], [1.43, 14.211, 9.371], [6.609, 8.753, 0.895], [7.709, 7.092, 2.447], [8.254, 6.546, 12.294], [9.448, 7.474, 14.353], [8.568, 8.079, 10.313], [4.029, 0.775, 7.635], [5.574, 2.075, 0.561], [12.815, 9.675, 3.211]], "Ge": [[11.953, 11.341, 8.148], [2.55, 8.726, 10.931], [6.842, 3.234, 8.407], [11.81, 7.175, 8.168], [2.487, 12.239, 0.28], [7.67, 0.317, 6.625], [6.158, 7.876, 9.551], [8.454, 3.986, 6.672], [5.788, 13.209, 0.615], [10.999, 5.579, 14.03], [4.256, 8.426, 3.393], [6.296, 11.618, 8.056], [9.85, 1.212, 5.521], [2.831, 5.162, 10.833], [0.466, 2.175, 3.305], [4.943, 5.625, 9.492], [8.208, 0.213, 13.437], [0.646, 7.282, 2.251], [0.052, 6.663, 8.744], [13.421, 4.475, 1.202], [1.695, 4.127, 6.322]], "S": [[13.178, 7.805, 9.849], [1.72, 6.291, 0.53], [2.117, 6.874, 12.102], [4.478, 11.502, 14.393], [6.682, 4.394, 10.337]], "Te": [[0.66, 9.696, 12.489], [13.55, 5.964, 13.837], [10.703, 3.033, 7.469], [7.937, 1.091, 1.208], [1.846, 0.012, 3.833], [12.181, 12.907, 4.828], [11.389, 9.346, 6.501], [5.378, 1.088, 5.447], [7.056, 0.738, 9.183], [3.354, 3.575, 12.816], [13.016, 2.594, 4.687], [2.026, 4.163, 3.674], [5.338, 0.336, 13.335], [2.772, 14.68, 1.142], [1.938, 7.887, 4.488], [14.73, 2.258, 0.753], [10.022, 4.652, 11.807], [7.043, 11.938, 10.563], [1.581, 1.427, 6.706], [1.598, 10.82, 2.302], [9.91, 13.638, 3.197], [8.289, 3.094, 4.251], [11.029, 11.073, 10.534], [11.008, 0.398, 14.393], [8.803, 9.233, 3.559], [11.957, 1.565, 10.097], [13.449, 13.106, 1.443], [11.043, 9.427, 13.737], [9.435, 13.359, 10.209], [2.203, 8.176, 8.38], [1.399, 1.222, 11.295], [5.057, 9.339, 11.444], [0.984, 12.377, 12.876], [11.73, 7.294, 2.941], [4.616, 4.082, 7.37], [7.944, 12.467, 6.287], [8.355, 6.591, 6.711], [3.051, 12.403, 10.378], [7.999, 12.224, 13.855], [4.967, 10.818, 4.085], [0.169, 11.673, 6.001], [0.623, 4.29, 9.744], [13.61, 0.914, 12.298], [3.888, 12.746, 7.64], [5.798, 9.163, 7.294], [10.854, 3.948, 1.301], [5.819, 6.478, 4.166], [6.843, 4.211, 14.476]]}}, "run_times": ["melt and quench on a learned NEP in LAMMPS, and an anneal on PET-MAD-S 1.6, 6 runs (100 atoms): 896 to 1,293 s each on 4 vCPUs (AMD EPYC).", "r²SCAN+rVV10 relaxation in VASP, 6 runs (100 atoms): 661 to 1,878 s each on 16 vCPUs (AMD EPYC, Intel Xeon).", "r²SCAN response to a field in VASP, 3 runs (100 atoms): 1,800 to 4,118 s each on 16 vCPUs (AMD EPYC, Intel Xeon).", "r²SCAN+rVV10 force constants in VASP, 3 runs (100 atoms): 749 to 836 s each on 16 vCPUs (AMD EPYC, Intel Xeon).", "r²SCAN+rVV10 elastic constants in VASP, 6 runs (100 atoms): 884 to 1,396 s each on 16 vCPUs (AMD EPYC).", "HSE06 levels in VASP, 4 runs (100 atoms): 147 to 192 s each on 16 vCPUs (AMD EPYC, Intel Xeon).", "r²SCAN optical spectrum in VASP, 4 runs (100 atoms): 523 to 1,053 s each on 16 vCPUs (AMD EPYC, Intel Xeon).", "r²SCAN response to a field in VASP, with no result: 7,635 s on 16 vCPUs (AMD EPYC)."]}